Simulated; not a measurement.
{"series": "Core levels after adsorption of the chlorosilanes on bare W(110)", "what_changes": "the number of Cl", "about": "These values are gathered from the members' own records, and the series may have further members that aren't given here. A pair of members is compared in the methods that have both. The methods disagree on it if two put it in opposite orders, each by more than any stated margin, and it's otherwise too close to tell if one is within that margin. Signs are counted likewise. A percentage is null where the mean size is within the margin. Agreement between methods doesn't show that they're right.", "quantities": [{"quantity": "Si 2p3/2 binding energy from the Fermi level, in eV", "methods_and_checks": ["Plane-wave PAW DFT in VASP 6.6.1, as the difference of total energies with and without a core hole, corrected on a surface for the hole's periodic images. Each functional takes the same structure, which r²SCAN+rVV10 in our DFT code relaxed, mostly from a learned potential's proposal. Each element's binding energies are tied to one measured line, so the functionals' agreement on their size shows little, and it's their changes between members that test them. The runs have a frozen core, and on our test molecules r²SCAN's 2p shifts of Al, Si, P and S were on average 6 to 7% larger than all-electron PySCF's, by up to 0.6 eV, and some metals' were off by as large a share or more. A small shift whose initial- and final-state parts nearly cancel can be off by a larger one. A member with unlike atoms of an element gives the sort that its note names. Unless the quantity names an element, that atom can be of another element from one member to the next, as the one that binds comes first. Outside metals each face has its own zero, its vacuum level, so a change of binding energy between faces includes that of their potentials, and spectra wouldn't show it as it stands. Members can differ in their site and coverage, and their own records have the known errors."], "members": [{"member": "SiH4", "note": "2p3/2 of Si in SiH4, bonded to 4 H, and to 3 W of the surface; its own record has a doubt; its sort is unchecked against measurements", "r²SCAN": 100.18, "RPBE": 100.21, "PBEsol": 100.22}, {"member": "SiH2Cl2", "note": "2p3/2 of Si in SiH2Cl2, bonded to 2 H and 2 Cl, and to 4 W of the surface; its sort is unchecked against measurements", "r²SCAN": 101.1, "RPBE": 101.05, "PBEsol": 101.06}, {"member": "SiHCl3", "note": "2p3/2 of Si in SiHCl3, bonded to H and 3 Cl; its sort is unchecked against measurements", "r²SCAN": 103.05, "RPBE": 102.79, "PBEsol": 102.77}, {"member": "SiCl4", "note": "2p3/2 of Si in SiCl4, bonded to 4 Cl; its sort is unchecked against measurements", "r²SCAN": 103.29, "RPBE": 102.98, "PBEsol": 102.98}], "agreement": {"margin": 0.1, "all methods": {"on_each_member's_sign": {"agree": 4, "disagree": 0}, "on_each_pair's_order": {"agree": 6, "disagree": 0}}, "RPBE against r²SCAN": {"on_each_member's_sign": {"agree": 4, "disagree": 0}, "on_each_pair's_order": {"agree": 6, "disagree": 0}, "mean_difference": -0.148, "mean_absolute_difference_as_percent_of_the_mean_size": 0.2, "mean_absolute_difference_in_changes_between_members_as_percent_of_their_mean_size": 10.9}, "PBEsol against r²SCAN": {"on_each_member's_sign": {"agree": 4, "disagree": 0}, "on_each_pair's_order": {"agree": 6, "disagree": 0}, "mean_difference": -0.148, "mean_absolute_difference_as_percent_of_the_mean_size": 0.2, "mean_absolute_difference_in_changes_between_members_as_percent_of_their_mean_size": 11.4}}}, {"quantity": "shift of the named atom's line from the free molecule's, in eV", "methods_and_checks": ["Plane-wave PAW DFT in VASP 6.6.1, as the difference of total energies with and without a core hole, corrected on a surface for the hole's periodic images. Each functional takes the same structure, which r²SCAN+rVV10 in our DFT code relaxed, mostly from a learned potential's proposal. Each element's binding energies are tied to one measured line, so the functionals' agreement on their size shows little, and it's their changes between members that test them. The runs have a frozen core, and on our test molecules r²SCAN's 2p shifts of Al, Si, P and S were on average 6 to 7% larger than all-electron PySCF's, by up to 0.6 eV, and some metals' were off by as large a share or more. A small shift whose initial- and final-state parts nearly cancel can be off by a larger one. A member with unlike atoms of an element gives the sort that its note names. Unless the quantity names an element, that atom can be of another element from one member to the next, as the one that binds comes first. Outside metals each face has its own zero, its vacuum level, so a change of binding energy between faces includes that of their potentials, and spectra wouldn't show it as it stands. Members can differ in their site and coverage, and their own records have the known errors."], "members": [{"member": "SiH4", "note": "2p3/2 of Si in SiH4, bonded to 4 H, and to 3 W of the surface; counted from free SiH4's Si bonded to 4 H; its own record has a doubt; its sort is unchecked against measurements", "r²SCAN": -2.0, "RPBE": -2.21, "PBEsol": -1.96}, {"member": "SiH2Cl2", "note": "2p3/2 of Si in SiH2Cl2, bonded to 2 H and 2 Cl, and to 4 W of the surface; counted from free SiH2Cl2's Si bonded to 2 H and 2 Cl; its sort is unchecked against measurements", "r²SCAN": -2.84, "RPBE": -2.95, "PBEsol": -2.76}, {"member": "SiHCl3", "note": "2p3/2 of Si in SiHCl3, bonded to H and 3 Cl; counted from free SiHCl3's Si bonded to H and 3 Cl; its sort is unchecked against measurements", "r²SCAN": -1.58, "RPBE": -1.85, "PBEsol": -1.7}, {"member": "SiCl4", "note": "2p3/2 of Si in SiCl4, bonded to 4 Cl; counted from free SiCl4's Si bonded to 4 Cl; its sort is unchecked against measurements", "r²SCAN": -2.0, "RPBE": -2.24, "PBEsol": -2.09}], "agreement": {"margin": 0.1, "all methods": {"on_each_member's_sign": {"agree": 4, "disagree": 0}, "on_each_pair's_order": {"agree": 5, "disagree": 0, "too_close_to_tell": 1}}, "RPBE against r²SCAN": {"on_each_member's_sign": {"agree": 4, "disagree": 0}, "on_each_pair's_order": {"agree": 5, "disagree": 0, "too_close_to_tell": 1}, "mean_difference": -0.208, "mean_absolute_difference_as_percent_of_the_mean_size": 9.9, "mean_absolute_difference_in_changes_between_members_as_percent_of_their_mean_size": 13.5}, "PBEsol against r²SCAN": {"on_each_member's_sign": {"agree": 4, "disagree": 0}, "on_each_pair's_order": {"agree": 5, "disagree": 0, "too_close_to_tell": 1}, "mean_difference": -0.0225, "mean_absolute_difference_as_percent_of_the_mean_size": 3.9, "mean_absolute_difference_in_changes_between_members_as_percent_of_their_mean_size": 19.3}}}, {"quantity": "shift from the substrate's own line, of a surface atom that the species has changed, in eV", "methods_and_checks": ["Plane-wave PAW DFT in VASP 6.6.1, as the difference of total energies with and without a core hole, corrected on a surface for the hole's periodic images. Each functional takes the same structure, which r²SCAN+rVV10 in our DFT code relaxed, mostly from a learned potential's proposal. Each element's binding energies are tied to one measured line, so the functionals' agreement on their size shows little, and it's their changes between members that test them. The runs have a frozen core, and on our test molecules r²SCAN's 2p shifts of Al, Si, P and S were on average 6 to 7% larger than all-electron PySCF's, by up to 0.6 eV, and some metals' were off by as large a share or more. A small shift whose initial- and final-state parts nearly cancel can be off by a larger one. A member with unlike atoms of an element gives the sort that its note names. Unless the quantity names an element, that atom can be of another element from one member to the next, as the one that binds comes first. Outside metals each face has its own zero, its vacuum level, so a change of binding energy between faces includes that of their potentials, and spectra wouldn't show it as it stands. Members can differ in their site and coverage, and their own records have the known errors."], "members": [{"member": "SiH4", "note": "4f7/2 of surface W bonded to H and 10 W, and to Si of the species; its own record has a doubt; its sort is unchecked against measurements", "r²SCAN": -0.31, "RPBE": -0.29, "PBEsol": -0.29}, {"member": "SiH2Cl2", "note": "4f7/2 of surface W bonded to H and 10 W, and to Si of the species; its sort is unchecked against measurements", "r²SCAN": -0.32, "RPBE": -0.3, "PBEsol": -0.31}, {"member": "SiHCl3", "note": "4f7/2 of surface W bonded to 10 W, and to Cl of the species; its sort is unchecked against measurements", "r²SCAN": -0.19, "RPBE": -0.17, "PBEsol": -0.16}, {"member": "SiCl4", "note": "4f7/2 of surface W bonded to 10 W, and to Cl of the species; its sort is unchecked against measurements", "r²SCAN": -0.19, "RPBE": -0.17, "PBEsol": -0.16}], "agreement": {"margin": 0.1, "all methods": {"on_each_member's_sign": {"agree": 4, "disagree": 0}, "on_each_pair's_order": {"agree": 4, "disagree": 0, "too_close_to_tell": 2}}, "RPBE against r²SCAN": {"on_each_member's_sign": {"agree": 4, "disagree": 0}, "on_each_pair's_order": {"agree": 4, "disagree": 0, "too_close_to_tell": 2}, "mean_difference": 0.02, "mean_absolute_difference_as_percent_of_the_mean_size": 7.9, "mean_absolute_difference_in_changes_between_members_as_percent_of_their_mean_size": null}, "PBEsol against r²SCAN": {"on_each_member's_sign": {"agree": 4, "disagree": 0}, "on_each_pair's_order": {"agree": 4, "disagree": 0, "too_close_to_tell": 2}, "mean_difference": 0.0225, "mean_absolute_difference_as_percent_of_the_mean_size": 8.9, "mean_absolute_difference_in_changes_between_members_as_percent_of_their_mean_size": null}}}, {"quantity": "Cl 2p3/2 binding energy from the Fermi level, in eV", "methods_and_checks": ["Plane-wave PAW DFT in VASP 6.6.1, as the difference of total energies with and without a core hole, corrected on a surface for the hole's periodic images. Each functional takes the same structure, which r²SCAN+rVV10 in our DFT code relaxed, mostly from a learned potential's proposal. Each element's binding energies are tied to one measured line, so the functionals' agreement on their size shows little, and it's their changes between members that test them. The runs have a frozen core, and on our test molecules r²SCAN's 2p shifts of Al, Si, P and S were on average 6 to 7% larger than all-electron PySCF's, by up to 0.6 eV, and some metals' were off by as large a share or more. A small shift whose initial- and final-state parts nearly cancel can be off by a larger one. A member with unlike atoms of an element gives the sort that its note names. Unless the quantity names an element, that atom can be of another element from one member to the next, as the one that binds comes first. Outside metals each face has its own zero, its vacuum level, so a change of binding energy between faces includes that of their potentials, and spectra wouldn't show it as it stands. Members can differ in their site and coverage, and their own records have the known errors."], "members": [{"member": "SiH2Cl2", "note": "2p3/2 of Cl in SiH2Cl2, bonded to Si, and to W of the surface; its sort is unchecked against measurements", "r²SCAN": 198.89, "RPBE": 198.94, "PBEsol": 198.95}, {"member": "SiHCl3", "note": "2p3/2 of Cl in SiHCl3, bonded to Si, and to W of the surface; its sort is unchecked against measurements", "r²SCAN": 200.83, "RPBE": 200.73, "PBEsol": 200.7}, {"member": "SiCl4", "note": "2p3/2 of Cl in SiCl4, bonded to Si, and to W of the surface; its sort is unchecked against measurements", "r²SCAN": 200.76, "RPBE": 200.63, "PBEsol": 200.61}], "agreement": {"margin": 0.1, "all methods": {"on_each_member's_sign": {"agree": 3, "disagree": 0}, "on_each_pair's_order": {"agree": 2, "disagree": 0, "too_close_to_tell": 1}}, "RPBE against r²SCAN": {"on_each_member's_sign": {"agree": 3, "disagree": 0}, "on_each_pair's_order": {"agree": 2, "disagree": 0, "too_close_to_tell": 1}, "mean_difference": -0.06, "mean_absolute_difference_as_percent_of_the_mean_size": 0.0, "mean_absolute_difference_in_changes_between_members_as_percent_of_their_mean_size": 9.3}, "PBEsol against r²SCAN": {"on_each_member's_sign": {"agree": 3, "disagree": 0}, "on_each_pair's_order": {"agree": 2, "disagree": 0, "too_close_to_tell": 1}, "mean_difference": -0.0733, "mean_absolute_difference_as_percent_of_the_mean_size": 0.1, "mean_absolute_difference_in_changes_between_members_as_percent_of_their_mean_size": 10.8}}}]}